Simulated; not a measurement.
{"formula": "ScCu", "space_group": "Pm-3m", "property": "relaxed structure and ground state", "method": {"name": "BEEF-vdW", "program": "VASP 6.6.1", "in_general": "The crystal is relaxed with density functional theory in VASP, a plane-wave PAW code, using BEEF-vdW, a nonlocal van der Waals functional that was trained on molecules, solids and surfaces, with spin. DFT starts from a learned potential's guess (PET-MAD or PET-OMat) where that lies near the starting structure, and from the starting structure too where the guess goes far. A few collinear magnetic orders are tried wherever a moment survives, and the relaxation keeps the starting symmetry unless such an order lowers it. All this is at 0 K, for perfectly ordered crystals, without zero-point energy, spin–orbit coupling or a Hubbard U. VASP gives the energies, forces and stresses, and our own optimiser moves the atoms and the cell, with the stress corrected for the finite cutoff."}, "structure": {"cell": {"a": 3.271}, "sites": [["Sc", "1a", 0, 0, 0], ["Cu", "1b", 0.5, 0.5, 0.5]], "relaxed_in": "BEEF-vdW", "starting_structure": "a measured one from the Crystallography Open Database", "before_relaxation": {"space_group": "Pm-3m", "cell": {"a": 3.256}, "sites": [["Sc", "1a", 0, 0, 0], ["Cu", "1b", 0.5, 0.5, 0.5]]}}, "values": {"volume_Å3_per_atom": 17.5, "density_g_per_cm3": 5.15, "formation_energy_eV_per_atom": -0.291, "band_gap_eV": 0.0, "magnetic_order": "none"}, "measured": ["Measured at an unlisted temperature: a = 3.256 Å (Transactions of the Metallurgical Society of AIME 224, 1082, 1962; COD 1523972). The relaxed volume is 1.4% larger."], "notes_on_the_results": {"notes": ["Relaxed ScCu: space group Pm-3m, 2 atoms in the primitive cell, 17.50 Å³ per atom, 5.15 g/cm³", "Neighbours: Sc has 8 Cu at 2.83 Å and 6 Sc at 3.27 Å. Cu has 8 Sc at 2.83 Å and 6 Cu at 3.27 Å.", "Formation energy: −0.291 eV per atom, from hcp Sc (space group P6_3/mmc, ferromagnetic in BEEF-vdW, unlike the real metal) and fcc Cu (space group Fm-3m).", "Magnetism: no moments. No lower state came from starting with parallel spins.", "Band gap (BEEF-vdW): none, so it is a metal. The density of states at the Fermi level, averaged over about 0.1 eV, is 0.67 per eV per atom."]}, "run_times": {"this_calculation": ["VASP, BEEF-vdW single point, 3 runs (2 atoms, light settings): from 13 s (1,024 k-points) to 23 s (128 k-points, spin-polarised) on 16 vCPUs, summing to 55 s.", "The learned potential PET-OMat, finite-difference Hessian to precondition DFT's relaxation, 2 runs (2 atoms): 8 s each on 4 vCPUs (Intel Xeon).", "VASP, BEEF-vdW relaxation, 2 runs (2 atoms): 24 s (1,372 k-points, 2 steps) and 53 s (3,456 k-points, 3 steps) on 16 vCPUs (Intel Xeon).", "VASP, BEEF-vdW single point with band energies (2 atoms, 1,372 k-points, bands at 140 k-points): 23 s on 16 vCPUs (Intel Xeon).", "Together these used 42 vCPU-minutes."]}}